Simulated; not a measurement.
{"formula": "BaV6O11", "space_group": "Cmcm", "property": "orbital make-up of the electronic states", "method": {"name": "r²SCAN+U (U = 1 eV on V), with Löwdin's projections of the states", "program": "our DFT code", "known_error": "In our tests on eleven compounds of Cr to Ni, VASP's U, which acts on other orbitals than our DFT code's, gave the d states 1 to 9 points more of the valence edge, in one made the lowest empty state another band's, and moved the d states' centre up by up to 0.4 eV and the anion's p down by up to 0.6 in the five where those were compared, while another choice of orbitals often changes a share by 10 to 60% of itself."}, "notes": ["Our DFT code projects the states on free atoms' orbitals, made orthogonal by Löwdin's method, and our own script averages over energy, so counts and shares are approximate.", "A shell's centre is the mean energy of the middle 80% of its filled states, over all its element's atoms, and its marks are the means around their 10% and 90% points. Its count includes its share of the bonds, so a formally empty shell has one too.", "What a shell has below the lowest energy that is counted, as in the 2s bands of N, O and F, is left out, so its count can be short.", "Energies are from the valence-band top, and states are counted down to −12 eV, or −17 for Ba 5p. A shell may have gaps between its marks, so its centre is a mean and needn't be a level. Weight in a distant band can pull a mark far out, and the centre too.", "The U lowers the filled states of the shell that it acts on and raises the empty ones, so these figures depend on its size.", "The shares of the highest filled and the lowest empty state are means over any states that are degenerate with them. Those within 0.3 eV can differ, since a flatter band nearby can outweigh that state.", "The rest of the states lies in shells that aren't named, such as most elements' outer s, or in no orbital, as between the atoms. Most metals' empty p shells aren't projected on, so their neighbours' counts and shares take in part of that weight.", "The empty d shell of Ba is projected on for the shares, and not for the counts.", "The d shell of Ba is wide enough to take in part of the neighbours' states, so its weight in the filled states can be too high.", "These states are calculated without spin–orbit coupling, which would split Ba 5p.", "The remaining notes are on the crystal's structure and ground state.", "In our tests on oxides, the gap in r²SCAN with a U missed measured ones by 0.5 eV on average, and was about as often too wide as too narrow.", "r²SCAN+U can choose the wrong magnetic order, or give one to a crystal that really has none.", "With a U, an order of the d orbitals can distort a crystal far more than it really does."], "caution": "The crystal's structure or ground state is in some doubt; see the notes after the results.", "structure": {"cell": {"a": 5.801, "b": 10.159, "c": 13.315}, "sites": [["Ba", "4c", 0, 0.1692, 0.25], ["V", "4a", 0, 0, 0], ["V", "4c", 0, 0.8341, 0.25], ["V", "8d", 0.25, 0.25, 0], ["V", "8f", 0, 0.4965, 0.6469], ["O", "4c", 0, 0.6529, 0.25], ["O", "8f", 0, 0.1716, 0.5847], ["O", "8f", 0, 0.3262, 0.0765], ["O", "8g", 0.2212, 0.4279, 0.25], ["O", "16h", 0.2429, 0.0885, 0.0783]], "relaxed_in": "r²SCAN+U (U = 1 eV on V)", "starting_structure": "a calculated one from the Materials Project"}, "values": {"filled_shells": {"Ba 5p": {"electrons_per_atom": 5.9, "centre_eV": -12.25, "lower_mark_eV": -12.4, "upper_mark_eV": -10.7}, "V 3d": {"electrons_per_atom": 3.1, "centre_eV": -3.04, "lower_mark_eV": -6.3, "upper_mark_eV": -0.3}, "O 2p": {"electrons_per_atom": 5.0, "centre_eV": -4.53, "lower_mark_eV": -6.3, "upper_mark_eV": -2.8}}, "shares_within_0.3_eV_of_the_valence_band_top_percent": {"V 3d": 78, "O 2p": 20, "the rest": 2}, "shares_within_0.3_eV_of_the_conduction_band_bottom_percent": {"V 3d": 81, "O 2p": 17, "the rest": 2}, "shares_of_the_highest_filled_state_percent": {"V 3d": 75, "O 2p": 24, "the rest": 1}, "shares_of_the_lowest_empty_state_percent": {"V 3d": 79, "O 2p": 17, "Ba 5d": 2, "the rest": 2}, "other_spins_edge_below_the_valence_band_top_eV": 2.27, "other_spins_edge_above_the_conduction_band_bottom_eV": 0.75, "top_and_bottom_have_opposite_spins": false}, "ground_state": {"method": "r²SCAN+U", "program": "our DFT code", "energy_above_hull_meV_per_atom": 10, "magnetic_order": "ferromagnetic"}, "notes_on_the_results": {"notes": ["The highest energy at which Ba 5p holds most of the states is −12.09 eV, and the next band begins 4.40 eV above that.", "The remaining notes are on the crystal's structure and ground state.", "The crystal's relaxation began in space group P6_3/mmc with 36 atoms in the primitive cell, and didn't keep that symmetry.", "The electrons with a U may settle in several states, and this is the lowest that a search found in this cell."]}, "run_times": {"this_property": ["Our DFT code, r²SCAN+U single point with density of states, 2 runs (36 atoms, 108 k-points, 605-point k-mesh for the density of states, spin-polarised): 2.6 to 3.1 min each on 16 vCPUs (AMD EPYC).", "Of these, the runs added for the analysis of the shells used 50 vCPU-minutes.", "Of these, the runs added for the analysis of the band edges used 41 vCPU-minutes."]}}